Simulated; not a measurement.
{"formula": "Ca2Au6Ge", "space_group": "P-3m1", "property": "Bader charges", "method": {"name": "r²SCAN, with Bader's analysis of the density", "program": "our DFT code", "known_error": "In our tests on over 100 crystals, our DFT code's and VASP's mean charges of an element differed by 0.01 e in the median, and by about 0.3 e at most, in perchlorates, where our DFT code's match a calculation with all the electrons."}, "notes": ["A Bader charge is not an oxidation state: in a salt it's usually smaller, and in an alloy it also counts how the atoms share the space.", "Our own script averages the atoms' charges, and gives any maximum of the density on a bond between two like atoms of a non-metal or metalloid to those atoms.", "Electrons between the atoms, as in an electride, count as an atom's unless the density has a maximum there.", "The values leave out spin–orbit coupling."], "values": {"mean_charges_e": {"Ca": 1.48, "Au": -0.56, "Ge": 0.41}, "mean_basin_volumes_Å3": {"Ca": 13.3, "Au": 23.7, "Ge": 15.6}}, "structure": {"cell": {"a": 6.187, "c": 5.564}, "sites": [["Ca", "2d", "1/3", "2/3", 0.1738], ["Au", "6i", 0.1819, 0.8181, 0.6891], ["Ge", "1a", 0, 0, 0]], "relaxed_in": "r²SCAN", "starting_structure": "a calculated one from the Alexandria database"}, "ground_state": {"method": "r²SCAN", "program": "our DFT code", "energy_above_hull_meV_per_atom": 32, "magnetic_order": "none"}, "run_times": {"this_property": ["Our DFT code, r²SCAN single point with Bader charges (9 atoms, 576 k-points): 25 s on 4 vCPUs (AMD EPYC)."]}}